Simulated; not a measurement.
{"material": "Re in Au", "family": "solutes and stacking faults in silver and gold", "design": {"metal": "Au", "solute": "Re"}, "subject": "A solute's effect on the intrinsic stacking fault of an fcc metal", "method": "The DFT code: r²SCAN with PAW at 420 eV and Gaussian smearing of 0.2 eV, extrapolated to none. Periodic stacks of six close-packed layers of four atoms, with and without an intrinsic fault, have their atoms relaxed in a fixed cell, on a mesh of 15×15×5 k-points, or 17×17×6 in Cu. A solute's volume comes from the stress in a cube of 108 atoms, which the learned potential PET-OMat relaxes first. It has 6×6×6 k-points, or 3×3×3 where a solute off centre leaves too little symmetry, which moved three solutes' volumes by 0.3 to 0.8 Å³. Solutes from Ti to Co, Nb to Ru and Ta to Os are given a starting spin. If PET-OMat finds that a rattle lowers any stack with the solute, all four start from its rattled minima. Those stacks, and the ones with spin in Ag or Au, have 11×11×4 k-points, or 13×13×5 in Cu.", "check_against_measurements": {"summary": "Six pure metals' faults were compared with the medians of electron microscopy's values (among them Cockayne 1971, Stobbs 1971, Jenkins 1972, Carter 1977, Mills 1989 and Balk 2001), and the ratio between two of them was about 30% off. Five solutes' slopes were 1.6 mJ/m² off for each at.%, against 2.7 for predicting no change: Sn in Ag (Ruff 1967), and in Cu, where ours were all steeper, Al (Carter 1977 and others), Mn (Phil. Mag. A 56, 161, 1987), Zn (Howie 1961) and Ge (J. Phys. Soc. Japan 18 Suppl. II, 118, 1963), the last two being single alloys of 8 to 10 at.% that we set against other studies' pure Cu. A sixth, Mg in Al (Kritzinger 1967), whose measured change is within its own error, was missed by 36. Those slopes took the pure metal as the zero. After tests in thicker stacks the third layer replaced it, and the same five are then 0.95 mJ/m² off, which is no fresh test. Differences between solutes were tested only within Cu, while nothing checks a solute in Au or the added volume.", "properties": {"slope of the stacking-fault energy": {"bar": "missed, with an error of 1.6 mJ/m² on five solutes in Cu and Ag, which is just at the bar and beats the 2.7 of predicting no change, though counting an imprecise measurement in Al would make both about 15, and the slope's zero has since been changed", "least_change_taken_as_resolved": "2.4 mJ/m² per at.%"}}}, "limits": "All is at 0 K. The solute takes the place of a metal atom and lies at random, so it doesn't gather at the fault, and whether it would dissolve or precipitate isn't tested. Each solute has six images of itself two bond lengths away in its layer, with their spins parallel. The third layer is the slope's zero, which leaves out whatever the solute does from afar, as by swelling the lattice. For six solutes in Cu, five of them picked since their third layer lay far from the pure metal's value, stacks of twelve layers gave slopes within 1.0 mJ/m² of these with their own farthest layer as the zero, and within 2.6 with the pure metal as the zero. All four slopes that were checked in Cu were 0.4 to 1.2 mJ/m² too negative, so the sign of a slope smaller than that is unsure. A solute with spin starts from one state in each cell, and no lower one is sought. In the DFT code, another start lowered the unrelaxed stack with the solute beside the fault by 0.04 to 0.06 eV for Ti in Ag, by 0.02 for V in Au, and by under 0.01 for six other pairs. There 0.01 eV is 0.4 mJ/m² in the slope, so the sign of Ti's in Ag is unsure.", "values": [{"property": "volume that one dissolved atom adds", "value": -1.558, "unit": "Å³"}, {"property": "stacking-fault energy of the pure metal", "value": 32.428, "unit": "mJ/m²"}, {"property": "slope of the stacking-fault energy", "value": 4.826, "unit": "mJ/m² per at.%"}], "report": "Au is fcc here, with a = 4.124 Å and a bulk modulus of 153 GPa.\nIn the grain, Re (in place of one Au, 12 neighbours at 2.87 Å and the next at 4.17, +1.9 µB) changes the volume by -1.56 Å³, or -9% of one Au atom's. The learned potential PET-OMat relaxed that cell, and r²SCAN's forces on it were too small to ask for a further step.\nAt 0 K, the intrinsic stacking fault of pure Au costs 32.4 mJ/m². With Re as a quarter of the first, second or third layer from the fault, it costs 68.5, 34.7 or 21.4. In so thin a stack the solute's images can shift all three alike, so the third is taken as the zero. A random solution has the first two's differences from it on both sides of the fault, so each at.% changes the fault's energy by +4.83 mJ/m².\nRe started with a spin, and keeps 2.1 µB with no fault, and 2.2, 2.2 and 2.1 µB with one.", "cells": [{"cell": "clean grain", "dft_version": "0.2.0", "k_mesh": [6, 6, 6], "energy_eV": -1421658.4147126144, "stress_GPa": [[-0.0061, 0.0, 0.0], [0.0, -0.0061, 0.0], [0.0, 0.0, -0.0061]], "total_site_moment_bohr_magnetons": 0.0, "start_made_by": "the ideal lattice", "start_angstrom": {"symbols": ["Au", "Au", "Au", "Au", "Au", "Au", "Au", "Au", "Au", "Au", "Au", "Au", "Au", "Au", "Au", "Au", "Au", "Au", "Au", "Au", "Au", "Au", "Au", "Au", "Au", "Au", "Au", "Au", "Au", "Au", "Au", "Au", "Au", "Au", "Au", "Au", "Au", "Au", "Au", "Au", "Au", "Au", "Au", "Au", "Au", "Au", "Au", "Au", "Au", "Au", "Au", "Au", "Au", "Au", "Au", "Au", "Au", "Au", "Au", "Au", "Au", "Au", "Au", "Au", "Au", "Au", "Au", "Au", "Au", "Au", "Au", "Au", "Au", "Au", "Au", "Au", "Au", "Au", "Au", "Au", "Au", "Au", "Au", "Au", "Au", "Au", "Au", "Au", "Au", "Au", "Au", "Au", "Au", "Au", "Au", "Au", "Au", "Au", "Au", "Au", "Au", "Au", "Au", "Au", "Au", "Au", "Au", "Au"], "cell": [[12.3729, 0.0, 0.0], [0.0, 12.3729, 0.0], [0.0, 0.0, 12.3729]], "positions": [[0.0, 0.0, 0.0], [0.0, 2.06215, 2.06215], [2.06215, 0.0, 2.06215], [2.06215, 2.06215, 0.0], [0.0, 0.0, 4.1243], [0.0, 2.06215, 6.18645], [2.06215, 0.0, 6.18645], [2.06215, 2.06215, 4.1243], [0.0, 0.0, 8.2486], [0.0, 2.06215, 10.31075], [2.06215, 0.0, 10.31075], [2.06215, 2.06215, 8.2486], [0.0, 4.1243, 0.0], [0.0, 6.18645, 2.06215], [2.06215, 4.1243, 2.06215], [2.06215, 6.18645, 0.0], [0.0, 4.1243, 4.1243], [0.0, 6.18645, 6.18645], [2.06215, 4.1243, 6.18645], [2.06215, 6.18645, 4.1243], [0.0, 4.1243, 8.2486], [0.0, 6.18645, 10.31075], [2.06215, 4.1243, 10.31075], [2.06215, 6.18645, 8.2486], [0.0, 8.2486, 0.0], [0.0, 10.31075, 2.06215], [2.06215, 8.2486, 2.06215], [2.06215, 10.31075, 0.0], [0.0, 8.2486, 4.1243], [0.0, 10.31075, 6.18645], [2.06215, 8.2486, 6.18645], [2.06215, 10.31075, 4.1243], [0.0, 8.2486, 8.2486], [0.0, 10.31075, 10.31075], [2.06215, 8.2486, 10.31075], [2.06215, 10.31075, 8.2486], [4.1243, 0.0, 0.0], [4.1243, 2.06215, 2.06215], [6.18645, 0.0, 2.06215], [6.18645, 2.06215, 0.0], [4.1243, 0.0, 4.1243], [4.1243, 2.06215, 6.18645], [6.18645, 0.0, 6.18645], [6.18645, 2.06215, 4.1243], [4.1243, 0.0, 8.2486], [4.1243, 2.06215, 10.31075], [6.18645, 0.0, 10.31075], [6.18645, 2.06215, 8.2486], [4.1243, 4.1243, 0.0], [4.1243, 6.18645, 2.06215], [6.18645, 4.1243, 2.06215], [6.18645, 6.18645, 0.0], [4.1243, 4.1243, 4.1243], [4.1243, 6.18645, 6.18645], [6.18645, 4.1243, 6.18645], [6.18645, 6.18645, 4.1243], [4.1243, 4.1243, 8.2486], [4.1243, 6.18645, 10.31075], [6.18645, 4.1243, 10.31075], [6.18645, 6.18645, 8.2486], [4.1243, 8.2486, 0.0], [4.1243, 10.31075, 2.06215], [6.18645, 8.2486, 2.06215], [6.18645, 10.31075, 0.0], [4.1243, 8.2486, 4.1243], [4.1243, 10.31075, 6.18645], [6.18645, 8.2486, 6.18645], [6.18645, 10.31075, 4.1243], [4.1243, 8.2486, 8.2486], [4.1243, 10.31075, 10.31075], [6.18645, 8.2486, 10.31075], [6.18645, 10.31075, 8.2486], [8.2486, 0.0, 0.0], [8.2486, 2.06215, 2.06215], [10.31075, 0.0, 2.06215], [10.31075, 2.06215, 0.0], [8.2486, 0.0, 4.1243], [8.2486, 2.06215, 6.18645], [10.31075, 0.0, 6.18645], [10.31075, 2.06215, 4.1243], [8.2486, 0.0, 8.2486], [8.2486, 2.06215, 10.31075], [10.31075, 0.0, 10.31075], [10.31075, 2.06215, 8.2486], [8.2486, 4.1243, 0.0], [8.2486, 6.18645, 2.06215], [10.31075, 4.1243, 2.06215], [10.31075, 6.18645, 0.0], [8.2486, 4.1243, 4.1243], [8.2486, 6.18645, 6.18645], [10.31075, 4.1243, 6.18645], [10.31075, 6.18645, 4.1243], [8.2486, 4.1243, 8.2486], [8.2486, 6.18645, 10.31075], [10.31075, 4.1243, 10.31075], [10.31075, 6.18645, 8.2486], [8.2486, 8.2486, 0.0], [8.2486, 10.31075, 2.06215], [10.31075, 8.2486, 2.06215], [10.31075, 10.31075, 0.0], [8.2486, 8.2486, 4.1243], [8.2486, 10.31075, 6.18645], [10.31075, 8.2486, 6.18645], [10.31075, 10.31075, 4.1243], [8.2486, 8.2486, 8.2486], [8.2486, 10.31075, 10.31075], [10.31075, 8.2486, 10.31075], [10.31075, 10.31075, 8.2486]]}, "relaxed_by_dft_angstrom": {"symbols": ["Au", "Au", "Au", "Au", "Au", "Au", "Au", "Au", "Au", "Au", "Au", "Au", "Au", "Au", "Au", "Au", "Au", "Au", "Au", "Au", "Au", "Au", "Au", "Au", "Au", "Au", "Au", "Au", "Au", "Au", "Au", "Au", "Au", "Au", "Au", "Au", "Au", "Au", "Au", "Au", "Au", "Au", "Au", "Au", "Au", "Au", "Au", "Au", "Au", "Au", "Au", "Au", "Au", "Au", "Au", "Au", "Au", "Au", "Au", "Au", "Au", "Au", "Au", "Au", "Au", "Au", "Au", "Au", "Au", "Au", "Au", "Au", "Au", "Au", "Au", "Au", "Au", "Au", "Au", "Au", "Au", "Au", "Au", "Au", "Au", "Au", "Au", "Au", "Au", "Au", "Au", "Au", "Au", "Au", "Au", "Au", "Au", "Au", "Au", "Au", "Au", "Au", "Au", "Au", "Au", "Au", "Au", "Au"], "cell": [[12.3729, 0.0, 0.0], [0.0, 12.3729, 0.0], [0.0, 0.0, 12.3729]], "positions": [[0.0, 0.0, 0.0], [0.0, 2.06215, 2.06215], [2.06215, 0.0, 2.06215], [2.06215, 2.06215, 0.0], [0.0, 0.0, 4.1243], [0.0, 2.06215, 6.18645], [2.06215, 0.0, 6.18645], [2.06215, 2.06215, 4.1243], [0.0, 0.0, 8.2486], [0.0, 2.06215, 10.31075], [2.06215, 0.0, 10.31075], [2.06215, 2.06215, 8.2486], [0.0, 4.1243, 0.0], [0.0, 6.18645, 2.06215], [2.06215, 4.1243, 2.06215], [2.06215, 6.18645, 0.0], [0.0, 4.1243, 4.1243], [0.0, 6.18645, 6.18645], [2.06215, 4.1243, 6.18645], [2.06215, 6.18645, 4.1243], [0.0, 4.1243, 8.2486], [0.0, 6.18645, 10.31075], [2.06215, 4.1243, 10.31075], [2.06215, 6.18645, 8.2486], [0.0, 8.2486, 0.0], [0.0, 10.31075, 2.06215], [2.06215, 8.2486, 2.06215], [2.06215, 10.31075, 0.0], [0.0, 8.2486, 4.1243], [0.0, 10.31075, 6.18645], [2.06215, 8.2486, 6.18645], [2.06215, 10.31075, 4.1243], [0.0, 8.2486, 8.2486], [0.0, 10.31075, 10.31075], [2.06215, 8.2486, 10.31075], [2.06215, 10.31075, 8.2486], [4.1243, 0.0, 0.0], [4.1243, 2.06215, 2.06215], [6.18645, 0.0, 2.06215], [6.18645, 2.06215, 0.0], [4.1243, 0.0, 4.1243], [4.1243, 2.06215, 6.18645], [6.18645, 0.0, 6.18645], [6.18645, 2.06215, 4.1243], [4.1243, 0.0, 8.2486], [4.1243, 2.06215, 10.31075], [6.18645, 0.0, 10.31075], [6.18645, 2.06215, 8.2486], [4.1243, 4.1243, 0.0], [4.1243, 6.18645, 2.06215], [6.18645, 4.1243, 2.06215], [6.18645, 6.18645, 0.0], [4.1243, 4.1243, 4.1243], [4.1243, 6.18645, 6.18645], [6.18645, 4.1243, 6.18645], [6.18645, 6.18645, 4.1243], [4.1243, 4.1243, 8.2486], [4.1243, 6.18645, 10.31075], [6.18645, 4.1243, 10.31075], [6.18645, 6.18645, 8.2486], [4.1243, 8.2486, 0.0], [4.1243, 10.31075, 2.06215], [6.18645, 8.2486, 2.06215], [6.18645, 10.31075, 0.0], [4.1243, 8.2486, 4.1243], [4.1243, 10.31075, 6.18645], [6.18645, 8.2486, 6.18645], [6.18645, 10.31075, 4.1243], [4.1243, 8.2486, 8.2486], [4.1243, 10.31075, 10.31075], [6.18645, 8.2486, 10.31075], [6.18645, 10.31075, 8.2486], [8.2486, 0.0, 0.0], [8.2486, 2.06215, 2.06215], [10.31075, 0.0, 2.06215], [10.31075, 2.06215, 0.0], [8.2486, 0.0, 4.1243], [8.2486, 2.06215, 6.18645], [10.31075, 0.0, 6.18645], [10.31075, 2.06215, 4.1243], [8.2486, 0.0, 8.2486], [8.2486, 2.06215, 10.31075], [10.31075, 0.0, 10.31075], [10.31075, 2.06215, 8.2486], [8.2486, 4.1243, 0.0], [8.2486, 6.18645, 2.06215], [10.31075, 4.1243, 2.06215], [10.31075, 6.18645, 0.0], [8.2486, 4.1243, 4.1243], [8.2486, 6.18645, 6.18645], [10.31075, 4.1243, 6.18645], [10.31075, 6.18645, 4.1243], [8.2486, 4.1243, 8.2486], [8.2486, 6.18645, 10.31075], [10.31075, 4.1243, 10.31075], [10.31075, 6.18645, 8.2486], [8.2486, 8.2486, 0.0], [8.2486, 10.31075, 2.06215], [10.31075, 8.2486, 2.06215], [10.31075, 10.31075, 0.0], [8.2486, 8.2486, 4.1243], [8.2486, 10.31075, 6.18645], [10.31075, 8.2486, 6.18645], [10.31075, 10.31075, 4.1243], [8.2486, 8.2486, 8.2486], [8.2486, 10.31075, 10.31075], [10.31075, 8.2486, 10.31075], [10.31075, 10.31075, 8.2486]]}}, {"cell": "grain with one Re", "site": "in place of one Au, 12 neighbours at 2.87 Å and the next at 4.17, +1.9 µB", "energy_from_the_grain_eV": 0.0, "dft_version": "0.2.0", "k_mesh": [6, 6, 6], "energy_eV": -1419373.1601222593, "stress_GPa": [[0.1196, 0.0, -0.0], [0.0, 0.1196, -0.0], [-0.0, -0.0, 0.1196]], "total_site_moment_bohr_magnetons": 2.22, "start_made_by": "relaxation in the learned potential PET-OMat", "start_angstrom": {"symbols": ["Re", "Au", "Au", "Au", "Au", "Au", "Au", "Au", "Au", "Au", "Au", "Au", "Au", "Au", "Au", "Au", "Au", "Au", "Au", "Au", "Au", "Au", "Au", "Au", "Au", "Au", "Au", "Au", "Au", "Au", "Au", "Au", "Au", "Au", "Au", "Au", "Au", "Au", "Au", "Au", "Au", "Au", "Au", "Au", "Au", "Au", "Au", "Au", "Au", "Au", "Au", "Au", "Au", "Au", "Au", "Au", "Au", "Au", "Au", "Au", "Au", "Au", "Au", "Au", "Au", "Au", "Au", "Au", "Au", "Au", "Au", "Au", "Au", "Au", "Au", "Au", "Au", "Au", "Au", "Au", "Au", "Au", "Au", "Au", "Au", "Au", "Au", "Au", "Au", "Au", "Au", "Au", "Au", "Au", "Au", "Au", "Au", "Au", "Au", "Au", "Au", "Au", "Au", "Au", "Au", "Au", "Au", "Au"], "cell": [[12.3729, 0.0, 0.0], [0.0, 12.3729, 0.0], [0.0, 0.0, 12.3729]], "positions": [[0.001141, 0.002503, 0.005775], [0.001141, 2.029306, 2.032578], [2.027945, 0.002503, 2.032578], [2.027945, 2.029306, 0.005775], [0.001141, 0.002503, 4.176912], [0.001141, 2.082005, 6.192225], [2.080643, 0.002503, 6.192225], [2.057794, 2.059156, 4.122712], [0.001141, 0.002503, 8.207538], [0.001141, 2.029306, 10.351872], [2.027945, 0.002503, 10.351872], [2.057794, 2.059156, 8.261739], [0.001141, 4.17364, 0.005775], [0.001141, 6.188953, 2.085277], [2.057794, 4.11944, 2.062428], [2.080643, 6.188953, 0.005775], [0.001141, 4.111774, 4.115046], [0.001141, 6.188953, 6.192225], [2.063522, 4.128138, 6.192225], [2.063522, 6.188953, 4.13141], [0.001141, 4.111774, 8.269404], [0.001141, 6.188953, 10.299174], [2.057794, 4.11944, 10.322023], [2.063522, 6.188953, 8.25304], [0.001141, 8.204266, 0.005775], [0.001141, 10.3486, 2.032578], [2.057794, 8.258467, 2.062428], [2.027945, 10.3486, 0.005775], [0.001141, 8.266132, 4.115046], [0.001141, 10.295902, 6.192225], [2.063522, 8.249768, 6.192225], [2.057794, 10.318751, 4.122712], [0.001141, 8.266132, 8.269404], [0.001141, 10.3486, 10.351872], [2.057794, 8.258467, 10.322023], [2.057794, 10.318751, 8.261739], [4.172279, 0.002503, 0.005775], [4.118078, 2.059156, 2.062428], [6.187591, 0.002503, 2.085277], [6.187591, 2.082005, 0.005775], [4.110413, 0.002503, 4.115046], [4.126777, 2.064884, 6.192225], [6.187591, 0.002503, 6.192225], [6.187591, 2.064884, 4.13141], [4.110413, 0.002503, 8.269404], [4.118078, 2.059156, 10.322023], [6.187591, 0.002503, 10.299174], [6.187591, 2.064884, 8.25304], [4.110413, 4.111774, 0.005775], [4.126777, 6.188953, 2.068156], [6.187591, 4.128138, 2.068156], [6.187591, 6.188953, 0.005775], [4.121776, 4.123137, 4.126409], [4.126067, 6.188953, 6.192225], [6.187591, 4.127429, 6.192225], [6.187591, 6.188953, 4.130701], [4.121776, 4.123137, 8.258041], [4.126777, 6.188953, 10.316294], [6.187591, 4.128138, 10.316294], [6.187591, 6.188953, 8.253749], [4.110413, 8.266132, 0.005775], [4.118078, 10.318751, 2.062428], [6.187591, 8.249768, 2.068156], [6.187591, 10.295902, 0.005775], [4.121776, 8.254769, 4.126409], [4.126777, 10.313022, 6.192225], [6.187591, 8.250477, 6.192225], [6.187591, 10.313022, 4.13141], [4.121776, 8.254769, 8.258041], [4.118078, 10.318751, 10.322023], [6.187591, 8.249768, 10.316294], [6.187591, 10.313022, 8.25304], [8.202904, 0.002503, 0.005775], [8.257105, 2.059156, 2.062428], [10.347238, 0.002503, 2.032578], [10.347238, 2.029306, 0.005775], [8.26477, 0.002503, 4.115046], [8.248406, 2.064884, 6.192225], [10.29454, 0.002503, 6.192225], [10.317389, 2.059156, 4.122712], [8.26477, 0.002503, 8.269404], [8.257105, 2.059156, 10.322023], [10.347238, 0.002503, 10.351872], [10.317389, 2.059156, 8.261739], [8.26477, 4.111774, 0.005775], [8.248406, 6.188953, 2.068156], [10.317389, 4.11944, 2.062428], [10.29454, 6.188953, 0.005775], [8.253407, 4.123137, 4.126409], [8.249115, 6.188953, 6.192225], [10.31166, 4.128138, 6.192225], [10.31166, 6.188953, 4.13141], [8.253407, 4.123137, 8.258041], [8.248406, 6.188953, 10.316294], [10.317389, 4.11944, 10.322023], [10.31166, 6.188953, 8.25304], [8.26477, 8.266132, 0.005775], [8.257105, 10.318751, 2.062428], [10.317389, 8.258467, 2.062428], [10.347238, 10.3486, 0.005775], [8.253407, 8.254769, 4.126409], [8.248406, 10.313022, 6.192225], [10.31166, 8.249768, 6.192225], [10.317389, 10.318751, 4.122712], [8.253407, 8.254769, 8.258041], [8.257105, 10.318751, 10.322023], [10.317389, 8.258467, 10.322023], [10.317389, 10.318751, 8.261739]]}, "relaxed_by_dft_angstrom": {"symbols": ["Re", "Au", "Au", "Au", "Au", "Au", "Au", "Au", "Au", "Au", "Au", "Au", "Au", "Au", "Au", "Au", "Au", "Au", "Au", "Au", "Au", "Au", "Au", "Au", "Au", "Au", "Au", "Au", "Au", "Au", "Au", "Au", "Au", "Au", "Au", "Au", "Au", "Au", "Au", "Au", "Au", "Au", "Au", "Au", "Au", "Au", "Au", "Au", "Au", "Au", "Au", "Au", "Au", "Au", "Au", "Au", "Au", "Au", "Au", "Au", "Au", "Au", "Au", "Au", "Au", "Au", "Au", "Au", "Au", "Au", "Au", "Au", "Au", "Au", "Au", "Au", "Au", "Au", "Au", "Au", "Au", "Au", "Au", "Au", "Au", "Au", "Au", "Au", "Au", "Au", "Au", "Au", "Au", "Au", "Au", "Au", "Au", "Au", "Au", "Au", "Au", "Au", "Au", "Au", "Au", "Au", "Au", "Au"], "cell": [[12.3729, 0.0, 0.0], [0.0, 12.3729, 0.0], [0.0, 0.0, 12.3729]], "positions": [[0.001141, 0.002503, 0.005775], [0.001141, 2.029306, 2.032578], [2.027944, 0.002503, 2.032578], [2.027944, 2.029306, 0.005775], [0.001141, 0.002503, 4.176912], [0.001141, 2.082005, 6.192225], [2.080643, 0.002503, 6.192225], [2.057794, 2.059156, 4.122712], [0.001141, 0.002503, 8.207538], [0.001141, 2.029306, 10.351872], [2.027944, 0.002503, 10.351872], [2.057794, 2.059156, 8.261739], [0.001141, 4.17364, 0.005775], [0.001141, 6.188953, 2.085277], [2.057794, 4.11944, 2.062428], [2.080643, 6.188953, 0.005775], [0.001141, 4.111774, 4.115046], [0.001141, 6.188953, 6.192225], [2.063522, 4.128138, 6.192225], [2.063522, 6.188953, 4.13141], [0.001141, 4.111774, 8.269404], [0.001141, 6.188953, 10.299174], [2.057794, 4.11944, 10.322023], [2.063522, 6.188953, 8.25304], [0.001141, 8.204266, 0.005775], [0.001141, 10.3486, 2.032578], [2.057794, 8.258467, 2.062428], [2.027944, 10.3486, 0.005775], [0.001141, 8.266132, 4.115046], [0.001141, 10.295902, 6.192225], [2.063522, 8.249768, 6.192225], [2.057794, 10.318751, 4.122712], [0.001141, 8.266132, 8.269404], [0.001141, 10.3486, 10.351872], [2.057794, 8.258467, 10.322023], [2.057794, 10.318751, 8.261739], [4.172278, 0.002503, 0.005775], [4.118078, 2.059156, 2.062428], [6.187591, 0.002503, 2.085277], [6.187591, 2.082005, 0.005775], [4.110412, 0.002503, 4.115046], [4.126776, 2.064884, 6.192225], [6.187591, 0.002503, 6.192225], [6.187591, 2.064884, 4.13141], [4.110412, 0.002503, 8.269404], [4.118078, 2.059156, 10.322023], [6.187591, 0.002503, 10.299174], [6.187591, 2.064884, 8.25304], [4.110412, 4.111774, 0.005775], [4.126776, 6.188953, 2.068156], [6.187591, 4.128138, 2.068156], [6.187591, 6.188953, 0.005775], [4.121775, 4.123137, 4.126409], [4.126067, 6.188953, 6.192225], [6.187591, 4.127429, 6.192225], [6.187591, 6.188953, 4.130701], [4.121775, 4.123137, 8.258041], [4.126776, 6.188953, 10.316294], [6.187591, 4.128138, 10.316294], [6.187591, 6.188953, 8.253749], [4.110412, 8.266132, 0.005775], [4.118078, 10.318751, 2.062428], [6.187591, 8.249768, 2.068156], [6.187591, 10.295902, 0.005775], [4.121775, 8.254769, 4.126409], [4.126776, 10.313022, 6.192225], [6.187591, 8.250477, 6.192225], [6.187591, 10.313022, 4.13141], [4.121775, 8.254769, 8.258041], [4.118078, 10.318751, 10.322023], [6.187591, 8.249768, 10.316294], [6.187591, 10.313022, 8.25304], [8.202904, 0.002503, 0.005775], [8.257105, 2.059156, 2.062428], [10.347238, 0.002503, 2.032578], [10.347238, 2.029306, 0.005775], [8.26477, 0.002503, 4.115046], [8.248406, 2.064884, 6.192225], [10.29454, 0.002503, 6.192225], [10.317389, 2.059156, 4.122712], [8.26477, 0.002503, 8.269404], [8.257105, 2.059156, 10.322023], [10.347238, 0.002503, 10.351872], [10.317389, 2.059156, 8.261739], [8.26477, 4.111774, 0.005775], [8.248406, 6.188953, 2.068156], [10.317389, 4.11944, 2.062428], [10.29454, 6.188953, 0.005775], [8.253407, 4.123137, 4.126409], [8.249115, 6.188953, 6.192225], [10.31166, 4.128138, 6.192225], [10.31166, 6.188953, 4.13141], [8.253407, 4.123137, 8.258041], [8.248406, 6.188953, 10.316294], [10.317389, 4.11944, 10.322023], [10.31166, 6.188953, 8.25304], [8.26477, 8.266132, 0.005775], [8.257105, 10.318751, 2.062428], [10.317389, 8.258467, 2.062428], [10.347238, 10.3486, 0.005775], [8.253407, 8.254769, 4.126409], [8.248406, 10.313022, 6.192225], [10.31166, 8.249768, 6.192225], [10.317389, 10.318751, 4.122712], [8.253407, 8.254769, 8.258041], [8.257105, 10.318751, 10.322023], [10.317389, 8.258467, 10.322023], [10.317389, 10.318751, 8.261739]]}}, {"cell": "close-packed stack, pure, with no fault", "dft_version": "0.2.0", "k_mesh": [15, 15, 5], "energy_eV": -315924.10330173257, "stress_GPa": [[-0.015, 0.0, -0.0], [0.0, -0.015, -0.0], [-0.0, -0.0, -0.097]], "total_site_moment_bohr_magnetons": 0.0, "start_made_by": "the ideal lattice", "start_angstrom": {"symbols": ["Au", "Au", "Au", "Au", "Au", "Au", "Au", "Au", "Au", "Au", "Au", "Au", "Au", "Au", "Au", "Au", "Au", "Au", "Au", "Au", "Au", "Au", "Au", "Au"], "cell": [[5.832217, -0.0, -0.0], [2.916108, 5.050848, -0.0], [0.0, -0.0, 14.285955]], "positions": [[0.0, 0.0, 0.0], [1.458054, 2.525424, -0.0], [2.916108, -0.0, -0.0], [4.374163, 2.525424, -0.0], [1.458054, 0.841808, 2.380993], [2.916108, 3.367232, 2.380993], [4.374163, 0.841808, 2.380993], [5.832217, 3.367232, 2.380993], [2.916108, 1.683616, 4.761985], [4.374163, 4.20904, 4.761985], [5.832217, 1.683616, 4.761985], [7.290271, 4.20904, 4.761985], [4.374163, 2.525424, 7.142978], [2.916108, -0.0, 7.142978], [1.458054, 2.525424, 7.142978], [-0.0, -0.0, 7.142978], [5.832217, 3.367232, 9.52397], [4.374163, 0.841808, 9.52397], [2.916108, 3.367232, 9.52397], [1.458054, 0.841808, 9.52397], [7.290271, 4.20904, 11.904963], [5.832217, 1.683616, 11.904963], [4.374163, 4.20904, 11.904963], [2.916108, 1.683616, 11.904963]]}, "relaxed_by_dft_angstrom": {"symbols": ["Au", "Au", "Au", "Au", "Au", "Au", "Au", "Au", "Au", "Au", "Au", "Au", "Au", "Au", "Au", "Au", "Au", "Au", "Au", "Au", "Au", "Au", "Au", "Au"], "cell": [[5.832217, 0.0, 0.0], [2.916108, 5.050848, 0.0], [0.0, 0.0, 14.285955]], "positions": [[0.0, 0.0, 0.0], [1.458054, 2.525424, 0.0], [2.916109, 0.0, 0.0], [4.374163, 2.525424, 0.0], [1.458054, 0.841808, 2.380993], [2.916108, 3.367232, 2.380993], [4.374163, 0.841808, 2.380993], [5.832217, 3.367232, 2.380993], [2.916108, 1.683616, 4.761985], [4.374162, 4.20904, 4.761985], [5.832217, 1.683616, 4.761985], [7.290271, 4.20904, 4.761985], [4.374163, 2.525424, 7.142978], [2.916109, 0.0, 7.142978], [1.458054, 2.525424, 7.142978], [0.0, 0.0, 7.142978], [5.832217, 3.367232, 9.52397], [4.374163, 0.841808, 9.52397], [2.916108, 3.367232, 9.52397], [1.458054, 0.841808, 9.52397], [7.290271, 4.20904, 11.904963], [5.832217, 1.683616, 11.904963], [4.374162, 4.20904, 11.904963], [2.916108, 1.683616, 11.904963]]}}, {"cell": "close-packed stack, pure, with a fault", "dft_version": "0.2.0", "k_mesh": [15, 15, 5], "energy_eV": -315924.04367956345, "stress_GPa": [[0.1428, 0.0055, 0.0061], [0.0055, 0.1492, -0.0035], [0.0061, -0.0035, -0.6227]], "total_site_moment_bohr_magnetons": 0.0, "start_made_by": "the ideal lattice", "start_angstrom": {"symbols": ["Au", "Au", "Au", "Au", "Au", "Au", "Au", "Au", "Au", "Au", "Au", "Au", "Au", "Au", "Au", "Au", "Au", "Au", "Au", "Au", "Au", "Au", "Au", "Au"], "cell": [[5.832217, -0.0, -0.0], [2.916108, 5.050848, -0.0], [-1.458054, 0.841808, 14.285955]], "positions": [[0.0, 0.0, 0.0], [1.458054, 2.525424, -0.0], [2.916108, -0.0, -0.0], [4.374163, 2.525424, -0.0], [1.458054, 0.841808, 2.380993], [2.916108, 3.367232, 2.380993], [4.374163, 0.841808, 2.380993], [5.832217, 3.367232, 2.380993], [2.916108, 1.683616, 4.761985], [4.374163, 4.20904, 4.761985], [5.832217, 1.683616, 4.761985], [7.290271, 4.20904, 4.761985], [4.374163, 2.525424, 7.142978], [5.832217, 5.050848, 7.142978], [1.458054, 2.525424, 7.142978], [2.916108, 5.050848, 7.142978], [5.832217, 3.367232, 9.52397], [4.374163, 0.841808, 9.52397], [2.916108, 3.367232, 9.52397], [1.458054, 0.841808, 9.52397], [1.458054, 4.20904, 11.904963], [0.0, 1.683616, 11.904963], [4.374163, 4.20904, 11.904963], [2.916108, 1.683616, 11.904963]]}, "relaxed_by_dft_angstrom": {"symbols": ["Au", "Au", "Au", "Au", "Au", "Au", "Au", "Au", "Au", "Au", "Au", "Au", "Au", "Au", "Au", "Au", "Au", "Au", "Au", "Au", "Au", "Au", "Au", "Au"], "cell": [[5.832217, 0.0, 0.0], [2.916108, 5.050848, 0.0], [-1.458054, 0.841808, 14.285955]], "positions": [[-7.6e-05, 4.4e-05, 0.008715], [1.457978, 2.525468, 0.008715], [2.916033, 4.4e-05, 0.008715], [4.374087, 2.525468, 0.008715], [1.45807, 0.841799, 2.394103], [2.916124, 3.367223, 2.394103], [4.374178, 0.841799, 2.394103], [5.832232, 3.367223, 2.394103], [2.916099, 1.683621, 4.766628], [4.374153, 4.209045, 4.766628], [5.832208, 1.683621, 4.766628], [7.290262, 4.209045, 4.766628], [4.374172, 2.525419, 7.138335], [5.832226, 5.050843, 7.138335], [1.458063, 2.525419, 7.138335], [2.916117, 5.050843, 7.138335], [5.832201, 3.367241, 9.51086], [4.374147, 0.841817, 9.51086], [2.916093, 3.367241, 9.51086], [1.458039, 0.841817, 9.51086], [1.45813, 4.208996, 11.896248], [7.6e-05, 1.683572, 11.896248], [4.374238, 4.208996, 11.896248], [2.916184, 1.683572, 11.896248]]}}, {"cell": "close-packed stack, one Re, with no fault", "dft_version": "0.2.0", "k_mesh": [11, 11, 4], "energy_eV": -313638.6297735188, "stress_GPa": [[-0.2123, 0.0, 0.0], [0.0, -0.2123, 0.0], [0.0, 0.0, 0.1434]], "total_site_moment_bohr_magnetons": 2.48, "start_made_by": "the ideal lattice", "start_angstrom": {"symbols": ["Re", "Au", "Au", "Au", "Au", "Au", "Au", "Au", "Au", "Au", "Au", "Au", "Au", "Au", "Au", "Au", "Au", "Au", "Au", "Au", "Au", "Au", "Au", "Au"], "cell": [[5.825146, 0.0, 0.0], [2.912573, 5.044724, 0.0], [0.0, 0.0, 14.268635]], "positions": [[0.0, 0.0, 0.0], [1.456286, 2.522362, 0.0], [2.912573, 0.0, 0.0], [4.368859, 2.522362, 0.0], [1.456286, 0.840787, 2.378106], [2.912573, 3.363149, 2.378106], [4.368859, 0.840787, 2.378106], [5.825146, 3.363149, 2.378106], [2.912573, 1.681575, 4.756212], [4.368859, 4.203937, 4.756212], [5.825146, 1.681575, 4.756212], [7.281432, 4.203937, 4.756212], [4.368859, 2.522362, 7.134317], [2.912573, 0.0, 7.134317], [1.456286, 2.522362, 7.134317], [0.0, 0.0, 7.134317], [5.825146, 3.363149, 9.512423], [4.368859, 0.840787, 9.512423], [2.912573, 3.363149, 9.512423], [1.456286, 0.840787, 9.512423], [7.281432, 4.203937, 11.890529], [5.825146, 1.681575, 11.890529], [4.368859, 4.203937, 11.890529], [2.912573, 1.681575, 11.890529]]}, "relaxed_by_dft_angstrom": {"symbols": ["Re", "Au", "Au", "Au", "Au", "Au", "Au", "Au", "Au", "Au", "Au", "Au", "Au", "Au", "Au", "Au", "Au", "Au", "Au", "Au", "Au", "Au", "Au", "Au"], "cell": [[5.825146, 0.0, 0.0], [2.912573, 5.044724, 0.0], [0.0, 0.0, 14.268635]], "positions": [[-0.0, -0.0, -0.0], [1.456286, 2.522362, -0.0], [2.912573, -0.0, -0.0], [4.368859, 2.522362, -0.0], [1.439106, 0.830868, 2.328266], [2.912573, 3.382988, 2.328266], [4.38604, 0.830868, 2.328266], [5.825146, 3.363149, 2.426115], [2.912573, 1.681575, 4.702196], [4.36376, 4.206881, 4.758173], [5.825146, 1.675687, 4.758173], [7.286531, 4.206881, 4.758173], [4.368859, 2.522362, 7.134317], [2.912573, -0.0, 7.134317], [1.456286, 2.522362, 7.134317], [-0.0, -0.0, 7.134317], [5.825146, 3.363149, 9.566439], [4.373958, 0.837843, 9.510462], [2.912573, 3.369037, 9.510462], [1.451187, 0.837843, 9.510462], [7.298613, 4.213856, 11.940369], [5.825146, 1.661736, 11.940369], [4.351679, 4.213856, 11.940369], [2.912573, 1.681575, 11.84252]]}}, {"cell": "close-packed stack, one Re in layer 1 from a fault", "dft_version": "0.2.0", "k_mesh": [11, 11, 4], "energy_eV": -313638.50420351943, "stress_GPa": [[-0.0544, 0.0027, -0.063], [0.0027, -0.0513, 0.0364], [-0.063, 0.0364, -0.3758]], "total_site_moment_bohr_magnetons": 2.71, "start_made_by": "the ideal lattice", "start_angstrom": {"symbols": ["Re", "Au", "Au", "Au", "Au", "Au", "Au", "Au", "Au", "Au", "Au", "Au", "Au", "Au", "Au", "Au", "Au", "Au", "Au", "Au", "Au", "Au", "Au", "Au"], "cell": [[5.825146, 0.0, 0.0], [2.912573, 5.044724, 0.0], [-1.456286, 0.840787, 14.268635]], "positions": [[0.0, 0.0, 0.0], [1.456286, 2.522362, 0.0], [2.912573, 0.0, 0.0], [4.368859, 2.522362, 0.0], [1.456286, 0.840787, 2.378106], [2.912573, 3.363149, 2.378106], [4.368859, 0.840787, 2.378106], [5.825146, 3.363149, 2.378106], [2.912573, 1.681575, 4.756212], [4.368859, 4.203937, 4.756212], [5.825146, 1.681575, 4.756212], [7.281432, 4.203937, 4.756212], [4.368859, 2.522362, 7.134317], [5.825146, 5.044724, 7.134317], [1.456286, 2.522362, 7.134317], [2.912573, 5.044724, 7.134317], [5.825146, 3.363149, 9.512423], [4.368859, 0.840787, 9.512423], [2.912573, 3.363149, 9.512423], [1.456286, 0.840787, 9.512423], [1.456286, 4.203937, 11.890529], [0.0, 1.681575, 11.890529], [4.368859, 4.203937, 11.890529], [2.912573, 1.681575, 11.890529]]}, "relaxed_by_dft_angstrom": {"symbols": ["Re", "Au", "Au", "Au", "Au", "Au", "Au", "Au", "Au", "Au", "Au", "Au", "Au", "Au", "Au", "Au", "Au", "Au", "Au", "Au", "Au", "Au", "Au", "Au"], "cell": [[5.825146, 0.0, 0.0], [2.912573, 5.044724, 0.0], [-1.456286, 0.840787, 14.268635]], "positions": [[-0.003751, 0.002166, 0.011003], [1.448805, 2.526681, 0.004481], [2.909395, -0.005694, 0.008187], [4.372201, 2.527961, 0.008187], [1.442543, 0.830708, 2.348213], [2.914431, 3.380091, 2.348213], [4.387786, 0.82986, 2.34692], [5.825331, 3.363042, 2.425617], [2.914848, 1.680261, 4.713856], [4.368071, 4.204392, 4.767602], [5.827414, 1.676848, 4.758785], [7.28666, 4.204335, 4.758785], [4.367988, 2.519176, 7.131148], [5.827469, 5.047072, 7.131148], [1.460262, 2.520067, 7.123956], [2.912428, 5.044808, 7.135056], [5.83367, 3.358228, 9.513416], [4.368578, 0.84095, 9.510037], [2.90404, 3.358024, 9.510004], [1.456459, 0.850739, 9.510004], [1.454621, 4.227524, 11.923848], [-0.02126, 1.671223, 11.923848], [4.367761, 4.204571, 11.8495], [2.926287, 1.673657, 11.924534]]}}, {"cell": "close-packed stack, one Re in layer 2 from a fault", "dft_version": "0.2.0", "k_mesh": [11, 11, 4], "energy_eV": -313638.5661396656, "stress_GPa": [[-0.1673, 0.0144, -0.0726], [0.0144, -0.1507, 0.0419], [-0.0726, 0.0419, -0.2147]], "total_site_moment_bohr_magnetons": 2.65, "start_made_by": "the ideal lattice", "start_angstrom": {"symbols": ["Au", "Au", "Au", "Au", "Re", "Au", "Au", "Au", "Au", "Au", "Au", "Au", "Au", "Au", "Au", "Au", "Au", "Au", "Au", "Au", "Au", "Au", "Au", "Au"], "cell": [[5.825146, 0.0, 0.0], [2.912573, 5.044724, 0.0], [-1.456286, 0.840787, 14.268635]], "positions": [[0.0, 0.0, 0.0], [1.456286, 2.522362, 0.0], [2.912573, 0.0, 0.0], [4.368859, 2.522362, 0.0], [1.456286, 0.840787, 2.378106], [2.912573, 3.363149, 2.378106], [4.368859, 0.840787, 2.378106], [5.825146, 3.363149, 2.378106], [2.912573, 1.681575, 4.756212], [4.368859, 4.203937, 4.756212], [5.825146, 1.681575, 4.756212], [7.281432, 4.203937, 4.756212], [4.368859, 2.522362, 7.134317], [5.825146, 5.044724, 7.134317], [1.456286, 2.522362, 7.134317], [2.912573, 5.044724, 7.134317], [5.825146, 3.363149, 9.512423], [4.368859, 0.840787, 9.512423], [2.912573, 3.363149, 9.512423], [1.456286, 0.840787, 9.512423], [1.456286, 4.203937, 11.890529], [0.0, 1.681575, 11.890529], [4.368859, 4.203937, 11.890529], [2.912573, 1.681575, 11.890529]]}, "relaxed_by_dft_angstrom": {"symbols": ["Au", "Au", "Au", "Au", "Re", "Au", "Au", "Au", "Au", "Au", "Au", "Au", "Au", "Au", "Au", "Au", "Au", "Au", "Au", "Au", "Au", "Au", "Au", "Au"], "cell": [[5.825146, 0.0, 0.0], [2.912573, 5.044724, 0.0], [-1.456286, 0.840787, 14.268635]], "positions": [[0.008443, 0.015304, 0.052506], [1.447255, 2.507398, 0.052506], [2.882585, 0.017313, 0.055693], [4.363468, 2.525475, -0.031104], [1.45419, 0.841998, 2.392223], [2.909901, 3.364692, 2.387067], [4.367346, 0.840132, 2.388836], [5.824956, 3.364788, 2.388836], [2.902679, 1.669371, 4.713017], [4.374481, 4.218607, 4.713017], [5.848045, 1.668354, 4.713117], [7.283476, 4.202757, 4.804353], [4.373793, 2.519514, 7.079978], [5.82548, 5.044531, 7.138538], [1.464548, 2.515016, 7.128702], [2.923065, 5.041242, 7.128702], [5.823783, 3.356772, 9.494804], [4.3737, 0.845156, 9.494804], [2.916656, 3.360792, 9.511834], [1.455291, 0.841362, 9.502256], [1.445064, 4.210416, 11.893806], [-0.001754, 1.682587, 11.891852], [4.375542, 4.210715, 11.895503], [2.910044, 1.672398, 11.895503]]}}, {"cell": "close-packed stack, one Re in layer 3 from a fault", "dft_version": "0.2.0", "k_mesh": [11, 11, 4], "energy_eV": -313638.59049684124, "stress_GPa": [[-0.157, 0.0078, -0.0933], [0.0078, -0.1479, 0.0539], [-0.0933, 0.0539, -0.1601]], "total_site_moment_bohr_magnetons": 2.58, "start_made_by": "the ideal lattice", "start_angstrom": {"symbols": ["Au", "Au", "Au", "Au", "Au", "Au", "Au", "Au", "Re", "Au", "Au", "Au", "Au", "Au", "Au", "Au", "Au", "Au", "Au", "Au", "Au", "Au", "Au", "Au"], "cell": [[5.825146, 0.0, 0.0], [2.912573, 5.044724, 0.0], [-1.456286, 0.840787, 14.268635]], "positions": [[0.0, 0.0, 0.0], [1.456286, 2.522362, 0.0], [2.912573, 0.0, 0.0], [4.368859, 2.522362, 0.0], [1.456286, 0.840787, 2.378106], [2.912573, 3.363149, 2.378106], [4.368859, 0.840787, 2.378106], [5.825146, 3.363149, 2.378106], [2.912573, 1.681575, 4.756212], [4.368859, 4.203937, 4.756212], [5.825146, 1.681575, 4.756212], [7.281432, 4.203937, 4.756212], [4.368859, 2.522362, 7.134317], [5.825146, 5.044724, 7.134317], [1.456286, 2.522362, 7.134317], [2.912573, 5.044724, 7.134317], [5.825146, 3.363149, 9.512423], [4.368859, 0.840787, 9.512423], [2.912573, 3.363149, 9.512423], [1.456286, 0.840787, 9.512423], [1.456286, 4.203937, 11.890529], [0.0, 1.681575, 11.890529], [4.368859, 4.203937, 11.890529], [2.912573, 1.681575, 11.890529]]}, "relaxed_by_dft_angstrom": {"symbols": ["Au", "Au", "Au", "Au", "Au", "Au", "Au", "Au", "Re", "Au", "Au", "Au", "Au", "Au", "Au", "Au", "Au", "Au", "Au", "Au", "Au", "Au", "Au", "Au"], "cell": [[5.825146, 0.0, 0.0], [2.912573, 5.044724, 0.0], [-1.456286, 0.840787, 14.268635]], "positions": [[-0.00629, 0.003631, 0.065941], [1.454785, 2.523229, 0.000276], [2.906225, 0.006713, 0.007318], [4.359872, 2.524503, 0.007318], [1.466169, 0.853755, 2.437166], [2.906284, 3.348106, 2.437166], [4.344018, 0.85513, 2.438196], [5.822204, 3.364848, 2.344274], [2.912124, 1.681834, 4.759349], [4.368445, 4.204176, 4.760462], [5.824781, 1.68188, 4.759955], [7.280985, 4.2041, 4.759955], [4.358901, 2.508946, 7.082933], [5.831785, 5.060056, 7.082933], [1.480582, 2.508335, 7.081623], [2.914008, 5.043895, 7.175308], [5.830598, 3.360002, 9.447068], [4.368595, 0.84094, 9.51389], [2.917177, 3.354509, 9.497462], [1.466071, 0.84112, 9.497462], [1.455579, 4.202413, 11.88467], [0.000965, 1.682949, 11.88467], [4.37339, 4.201321, 11.868087], [2.914784, 1.680298, 11.892864]]}}], "run_times": ["r²SCAN equation of state in the DFT code (1 atoms): 14 s on 16 vCPUs (Intel Xeon).", "vibrations with the learned potential PET-OMat (108 atoms): 68 s on 16 vCPUs (Intel Xeon).", "search for sites, and vibrations, with the learned potential PET-OMat (108 atoms): 129 s on 16 vCPUs (AMD EPYC).", "r²SCAN relaxation, 2 runs (24 to 108 atoms): 36 to 155 s each on 16 vCPUs (AMD EPYC).", "r²SCAN relaxation, 6 runs (24 to 108 atoms): 57 to 392 s each on 60 vCPUs (AMD EPYC).", "search for states of lower symmetry with the learned potential PET-OMat (24 atoms): 20 s on 16 vCPUs (AMD EPYC)."]}